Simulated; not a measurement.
{"formula": "Li2PaGeSe4", "space_group": "P2/m", "property": "magnetic ground state among collinear orders", "method": {"name": "r²SCAN", "program": "dft", "known_error": "On compounds of Ce, Yb and the actinides in our tests, it told rightly whether a magnet has a net moment or is an antiferromagnet in 29 of 41, and gave moments to 30 of 43 that have no magnetic order. Its competing phases and elements may have used any of our builds. Put on one zero, their energies agreed within 0.13 meV per atom in nine of ten, but about one magnetic run in fifty ended in another state."}, "notes": ["The moments are spins alone, and a site's is that within a sphere whose radius is about 0.4 of its atom's shortest bond.", "The values with spin–orbit coupling rest on a further run, with no atom moved and the spins started along c. All the others leave it out.", "The polarisation is averaged over about 0.1 eV.", "Few compounds of Pa have been made, so a missing competing phase is likelier than usual.", "A partly filled 5f shell has several states in r²SCAN, and a calculation can end in one that is up to 0.1 eV per atom above the lowest, with another gap and another ranking of the magnetic orders.", "The moments on protactinium are the spins alone, without the orbital moment, which opposes the spin and is usually as large or larger. The real moments on protactinium, and their order, may be quite different, or they may vanish.", "r²SCAN can give a metal moments that are too large, or that the real one lacks, and can choose the wrong order."], "caution": "Some of these results are doubtful; see the notes after them.", "values": {"magnetic_order": "ferromagnetic", "kind_of_order_is_decided_in_this_method": false, "net_moment_μB_per_formula_unit": 1.0, "magnetisation_T": 0.064, "site_moments_μB": {"Pa": 0.81}, "spin_polarisation_at_fermi_level_percent": 100, "whole_band_gap_of_the_insulating_spin_eV": 1.53, "with_spin_orbit": {"sizes_of_spin_moments_μB": {"Pa": 0.76}, "net_spin_moment_μB_per_formula_unit": 0.95}, "without_it_on_the_same_k_points": {"sizes_of_spin_moments_μB": {"Pa": 0.82}, "net_spin_moment_μB_per_formula_unit": 1.0}, "list_of_orders": [{"order": "parallel spins", "energy_meV_per_magnetic_atom": 0}, {"order": "spins opposed in none of the Pa–Pa pairs at 4.00 Å, all at 6.83 Å and none at 7.11 Å", "energy_meV_per_magnetic_atom": 1.4}, {"order": "spins opposed in none of the Pa–Pa pairs at 4.00 Å, all at 6.83 Å and all at 7.11 Å", "energy_meV_per_magnetic_atom": 1.7}, {"order": "spins opposed in none of the Pa–Pa pairs at 4.00 Å, none at 6.83 Å and all at 7.11 Å", "energy_meV_per_magnetic_atom": 4.0}, {"order": "spins opposed in all of the Pa–Pa pairs at 4.00 Å, none at 6.83 Å and all at 7.11 Å", "energy_meV_per_magnetic_atom": 47}]}, "structure": {"cell": {"a": 6.829, "b": 3.997, "c": 7.111, "beta": 109.46}, "sites": [["Li", "1a", 0, 0, 0], ["Li", "1f", 0, 0.5, 0.5], ["Pa", "1e", 0.5, 0.5, 0], ["Ge", "1g", 0.5, 0, 0.5], ["Se", "2m", 0.2451, 0, 0.7417], ["Se", "2n", 0.254, 0.5, 0.2471]], "relaxed_in": "r²SCAN", "starting_structure": "a calculated one from the Alexandria database"}, "ground_state": {"method": "r²SCAN", "program": "dft", "energy_above_hull_meV_per_atom": 84}, "notes_on_the_results": {"notes": ["By their coarse meshes of k-points, the list's energies can be several meV off.", "The magnetic order is undecided, since the lowest states are too close to rank with confidence. One of them has opposed spins and no net moment, and the values are for another.", "This is the lowest state found from ten collinear starts. The list's distances and energies, per Pa, are from rougher runs with fewer k-points, on the structure relaxed from parallel spins. With the full k-points, and relaxed only where that promised a gain, the best other state lies within 0.1 meV per Pa of it. The list leaves out further states, from +34 up.", "It is a half-metal, with its gap in the minority spin. r²SCAN puts the filled 5f levels of protactinium too high and the empty ones too low, which can close a gap, and then makes its magnetic order and spin polarisation unreliable.", "The ground state's bands, in r²SCAN, touch or overlap only slightly, and that functional can close a real gap.", "Spin–orbit coupling takes the ground state's density of states at the Fermi level from 0.17 to 0.22 per eV per atom."]}}